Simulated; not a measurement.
{"formula": "Au6Ga2Ge", "space_group": "C2/m", "property": "plasma frequency and Fermi velocity", "method": {"name": "r²SCAN", "program": "The DFT code and BoltzTraP2 26.3.1", "known_error": "In our tests on 28 metals, its plasma frequencies missed the measured ones by 13% in the median and were mostly too high, most of all in the magnets Fe and FeSn, at 1.7 and 2.6 times the measured."}, "notes": ["BoltzTraP2 interpolated the bands from 2528 irreducible k-points. The sums over the Fermi surface are at 300 K, without spin–orbit coupling. The plasma frequency is Drude's, unscreened. All electrons are taken to have one mean free path λ, which isn't calculated. Correlations that make electrons heavier are left out."], "caution": "The crystal's structure or ground state is in some doubt; see the notes after the results.", "structure": {"cell": {"a": 12.096, "b": 4.56, "c": 7.621, "beta": 128.59}, "sites": [["Au", "4i", 0.1704, 0, 0.8471], ["Au", "4i", 0.2942, 0, 0.3376], ["Au", "4i", 0.4843, 0, 0.1772], ["Ga", "4i", 0.1258, 0, 0.4566], ["Ge", "2a", 0, 0, 0]], "relaxed_in": "r²SCAN", "starting_structure": "a calculated one from the Alexandria database"}, "values": {"plasma_frequency_eV": 6.31, "rms_fermi_velocity_1e5_m_per_s": 9.49, "resistivity_times_mean_free_path_1e-16_ohm_m2": 12.2, "lowest_plasma_frequency_eV": 5.67, "highest_plasma_frequency_eV": 7.32, "resistivity_times_mean_free_path_along_best_axis_1e-16_ohm_m2": 9.55, "resistivity_times_mean_free_path_along_worst_axis_1e-16_ohm_m2": 14.5}, "ground_state": {"method": "r²SCAN", "program": "dft", "energy_above_hull_meV_per_atom": 90, "magnetic_order": "none"}, "notes_on_the_results": {"notes": ["The plasma frequency is 7.32 eV along b, 5.81 at 13° from a and 5.67 at 13° from the normal to the ab plane, with a root mean square of 6.31. On their own k-mesh, these sums have 0.31 states per eV and atom at the Fermi level.", "The resistivity times λ is 9.55 × 10⁻¹⁶ Ω m² along b, 13.9 at 8° from a and 14.5 at 8° from the normal to the ab plane, with a harmonic mean of 12.2.", "The remaining notes are on the crystal's structure and ground state.", "Started from a learned potential's guess instead, DFT relaxes the crystal into another form, with space group C2/m and 18.10 Å³ per atom, which is 14 meV per atom lower, and which the energy above the hull doesn't count."]}, "run_times": {"this_property": ["r²SCAN single point with band energies, 9 runs (9 atoms, 288 k-points): from 12 s (bands at 128 k-points) to 31 s (bands at 320 k-points) on 16 vCPUs, summing to 2.9 min.", "BoltzTraP2, band interpolation and Boltzmann transport, 4 runs (9 atoms, 6 bands): from 12 s (947 irreducible k-points) to 42 s (2,528 irreducible k-points) on 4 vCPUs (Intel Xeon), summing to 84 s.", "Together these used 53 vCPU-minutes."]}}